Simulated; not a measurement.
{"formula": "Sn2Ta2O7", "space_group": "Fd-3m", "property": "an insulator's optical gap, which is its quasiparticle gap less the exciton's binding", "method": {"name": "G₀W₀ with the Bethe–Salpeter equation, starting from the crystal as relaxed in r²SCAN", "program": "dft", "as_run": ["Optical gap by G₀W₀ and the Bethe–Salpeter equation, in the DFT code, from r²SCAN's states on its structure from r²SCAN. Spin–orbit coupling, phonons and the ions' screening are left out."], "by_quantity": ["optical gap: G₀W₀ and the Bethe–Salpeter equation, for the lowest exciton, which may be dark or indirect; estimated for the indirect exciton, with the direct one at 2.47 eV"], "in_general": "The lowest singlet exciton's binding energy is taken off G₀W₀'s gap from r²SCAN, which copper can make 1 eV too low. Spin–orbit coupling, phonons and the ions' screening are left out. The result missed 45 measured optical gaps above 3 eV by 0.4 eV on average, against HSE06's 0.8. It was 0.3 eV too high in d⁰ and f⁰ oxides under 5 eV, probably partly because our basis is incomplete, and averaged 0.3 too low above 5 eV. The DFT code calculates the quasiparticle levels and solves the equation. Our own scripts extrapolate both in k-points and basis, subtract the binding from the gap, and use the Wannier–Mott formula for an exciton that is too wide.", "caveats": ["No parameter was fitted to measurement, but r²SCAN is G₀W₀'s usual start here because it came nearest to measured gaps in tests, which may have included this crystal."]}, "notes": ["Optical gap by G₀W₀ and the Bethe–Salpeter equation, in the DFT code, from r²SCAN's states on its structure from r²SCAN. Spin–orbit coupling, phonons and the ions' screening are left out."], "structure": {"origin_choice": 2, "cell": {"a": 10.629}, "sites": [["Sn", "16c", 0, 0, 0], ["Ta", "16d", 0.5, 0.5, 0.5], ["O", "8a", 0.125, 0.125, 0.125], ["O", "48f", 0.4377, 0.125, 0.125]], "relaxed_in": "r²SCAN", "starting_structure": "a calculated one from the Materials Project"}, "values": {"optical_gap_by_G₀W₀_and_the_Bethe–Salpeter_equation_in_eV": "2.33 (estimated for the indirect exciton, with the direct one at 2.47 eV)", "energy_of_the_lowest_direct_exciton_by_G₀W₀_and_the_Bethe–Salpeter_equation_in_eV": 2.47, "excess_of_the_least_direct_gap_over_the_band_gap_by_G₀W₀_before_the_exciton_in_eV": 0.14, "binding_energy_of_the_exciton_that_the_optical_gap_counts_in_eV": 0.31, "band_gap_by_G₀W₀_before_the_exciton_in_eV": 2.64, "is_found_to_have_a_dark_or_weak_lowest_exciton_with_no_bright_line_within_0.4_eV_(counted_as_no_if_its_brightness_isn't_calculated)": false}, "notes_on_the_results": {"notes": ["Band gap by G₀W₀: 2.64 eV, indirect, from L to Γ. The least direct gap is 2.78 eV, at L.", "On r²SCAN's bands, all moved by one shift, the equation binds the lowest singlet exciton by 0.32 eV below the least direct gap, with an electronic permittivity of 6.55 in the random-phase approximation, after numerical corrections to the 0.32 and 0.32 eV that meshes of 128 and 216 k-points give. On G₀W₀'s own levels, by a run on a coarse mesh, that becomes 0.31 eV.", "The lowest singlet (3 states alike) is dark, with an oscillator strength under 0.0001 per nm³. It sets the optical gap all the same, since it can still absorb a little, by itself or with a phonon. The first bright line lies about 45 meV above it.", "Optical gap: 2.33 eV, with a numerical error of about 0.06 eV. That is an estimate of the indirect exciton's energy. Only the direct exciton is calculated, which lies at 2.47 eV, and the indirect one is taken to be bound as strongly. A compact exciton gains less from an indirect gap, so the real edge may lie somewhat higher. Light makes an indirect exciton only with a phonon, so absorption begins weakly.", "Spin–orbit coupling narrows r²SCAN's gap by 0.05 eV, which isn't included."], "on_the_method": {"caveats": ["Optical gap: 2.33 eV, with a numerical error of about 0.06 eV. That is an estimate of the indirect exciton's energy."], "uncertainty_of_the_calculation": {"optical gap": "0.06 eV"}}}, "run_times": {"this_calculation": ["G₀W₀@r²SCAN quasiparticle energies with their ground state, 5 runs (22 atoms): from 8 s (1 k-point, 778 bands, 100 eV screening cutoff) to 52 s (1 k-point, 1,585 bands, 165 eV screening cutoff) on 4 vCPUs, summing to 2.6 min.", "G₀W₀@r²SCAN quasiparticle energies with their ground state, 2 runs (22 atoms): 16 s (32 k-points, 778 bands, 100 eV screening cutoff) and 24 s (1 k-point, 2,998 bands, 260 eV screening cutoff) on 16 vCPUs (AMD EPYC).", "r²SCAN single point with band energies, 4 runs (22 atoms): from 5 s (3×3×3 k-mesh, bands at 1 k-point) to 12 s (5×5×5 k-mesh, bands at 1 k-point) on 4 vCPUs, summing to 35 s.", "r²SCAN single point with band energies (22 atoms, 5×5×5 k-mesh, bands at 53 k-points): 7 s on 16 vCPUs (AMD EPYC).", "r²SCAN DFPT permittivity and Born charges with their ground state (22 atoms, 4×4×4 k-mesh, 6×6×6 k-mesh for the field's response in a reduced basis): 1.8 min on 16 vCPUs (AMD EPYC).", "BSE@r²SCAN singlet and triplet excitons with their ground state and RPA screening, 4 runs (22 atoms, 4 valence and 11 conduction bands, 241 empty bands in the screening, 50 eV screening cutoff): from 21 s (32 k-points) to 7.5 min (128 k-points) on 16 vCPUs, summing to 13 min.", "BSE@r²SCAN singlet and triplet excitons with their ground state and RPA screening (22 atoms, 32 k-points, 46 valence and 43 conduction bands, 787 empty bands in the screening, 110 eV screening cutoff): 2.8 min on 32 vCPUs (AMD EPYC).", "BSE@G₀W₀@r²SCAN singlet exciton with its quasiparticle energies and ground state (22 atoms, 32 k-points, 4 valence and 11 conduction bands, 682 empty bands in the screening, 100 eV screening cutoff): 2.5 min on 16 vCPUs (AMD EPYC).", "r²SCAN+SOC single point with band energies (22 atoms, 3×3×3 k-mesh, with a search for the band edges over many further k-points): 9 s on 16 vCPUs (AMD EPYC).", "Together these used 6.5 vCPU-hours."]}}